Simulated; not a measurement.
{"series": "Permittivity and gap: rutile TiO₂ with n times 1 Si for Ti, in the lowest arrangement found, stress-free", "what_changes": "the share", "about": "These values are gathered from the members' own records, and the series may have further members that aren't given here. A pair of members is compared in the methods that have both. The methods disagree on it if two put it in opposite orders, each by more than any stated margin, and it's otherwise too close to tell if one is within that margin. Signs are counted likewise. A percentage is null where the mean size is within the margin. Agreement between methods doesn't show that they're right.", "quantities": [{"quantity": "1000 over the mean static permittivity", "methods_and_checks": [{"for": ["n = 0"], "about": "DFT in VASP at 0 K, in small ordered cells, from structures that the learned potential PET-MAD proposed. Each functional has its own relaxations. A ferroelectric cell's permittivity is that of one frozen domain. So a dopant or strain that makes it more polar can lower it here, and yet raise it at room temperature, by bringing the Curie point nearer. No such permittivity has a check against measurements. Of the checks against measurements that bear on such cells, r²SCAN+rVV10 passed 1 and missed 2, as the members' records say. Undoped rutile TiO₂ is much too soft here. Its permittivity in r²SCAN+rVV10 is about 270 along a and 440 along c, against a measured 90 and 167 at room temperature, and 115 and 251 at 4 K (Samara and Peercy). So it probably turns polar too readily with strain or dopants. In PBEsol even the stress-free crystal distorts, by its vibration at (½, ½, ¼), which the real one doesn't."}, {"for": ["n = 1 in 16 formula units, Ti₁₅SiO₃₂", "n = 1 in 8 formula units, Ti₇SiO₁₆"], "about": "DFT in VASP at 0 K, in small ordered cells, from structures that the learned potential PET-MAD proposed. Each functional has its own relaxations. A ferroelectric cell's permittivity is that of one frozen domain. So a dopant or strain that makes it more polar can lower it here, and yet raise it at room temperature, by bringing the Curie point nearer. No such permittivity has a check against measurements. Of the checks against measurements that bear on such cells, r²SCAN+rVV10 passed 1 and missed 3, as the members' records say. It missed the check of changes with doping and alloying. A doped cell is one arrangement in one shape of cell, either of which can decide the sign of a change. Undoped rutile TiO₂ is much too soft here. Its permittivity in r²SCAN+rVV10 is about 270 along a and 440 along c, against a measured 90 and 167 at room temperature, and 115 and 251 at 4 K (Samara and Peercy). So it probably turns polar too readily with strain or dopants. In PBEsol even the stress-free crystal distorts, by its vibration at (½, ½, ¼), which the real one doesn't."}], "members": [{"member": "n = 0", "note": "Its own record lists a doubt.", "r²SCAN+rVV10": 3.1, "PBEsol": 2.1, "LDA": 4.1}, {"member": "n = 1 in 16 formula units, Ti₁₅SiO₃₂", "note": "By formal charges, its ions' shifts give a polarisation in µC/cm² of 0 in r²SCAN+rVV10, 2.5 in PBEsol and 0 in the LDA. Its own record lists a doubt.", "r²SCAN+rVV10": 4.4, "PBEsol": 3.4, "LDA": 5.6}, {"member": "n = 1 in 8 formula units, Ti₇SiO₁₆", "r²SCAN+rVV10": 10.4, "PBEsol": 9.2, "LDA": 10.6}], "agreement": {"margin": 0.3, "all methods": {"on_each_member's_sign": {"agree": 3, "disagree": 0}, "on_each_pair's_order": {"agree": 3, "disagree": 0}}, "PBEsol against r²SCAN+rVV10": {"on_each_member's_sign": {"agree": 3, "disagree": 0}, "on_each_pair's_order": {"agree": 3, "disagree": 0}, "mean_difference": -1.07, "mean_absolute_difference_as_percent_of_the_mean_size": 17.9, "mean_absolute_difference_in_changes_between_members_as_percent_of_their_mean_size": 2.7}, "LDA against r²SCAN+rVV10": {"on_each_member's_sign": {"agree": 3, "disagree": 0}, "on_each_pair's_order": {"agree": 3, "disagree": 0}, "mean_difference": 0.8, "mean_absolute_difference_as_percent_of_the_mean_size": 13.4, "mean_absolute_difference_in_changes_between_members_as_percent_of_their_mean_size": 13.7}}}, {"quantity": "the permittivity between fields of ±1 MV/cm along the most polarisable axis", "methods_and_checks": [{"for": ["n = 0"], "about": "DFT in VASP at 0 K, in small ordered cells, from structures that the learned potential PET-MAD proposed. Each functional has its own relaxations. Of the checks against measurements that bear on such cells, r²SCAN+rVV10 passed none and missed 1, as the members' records say."}, {"for": ["n = 1 in 16 formula units, Ti₁₅SiO₃₂", "n = 1 in 8 formula units, Ti₇SiO₁₆"], "about": "DFT in VASP at 0 K, in small ordered cells, from structures that the learned potential PET-MAD proposed. Each functional has its own relaxations. Of the checks against measurements that bear on such cells, r²SCAN+rVV10 passed none and missed 1, as the members' records say. A doped cell is one arrangement in one shape of cell, either of which can decide the sign of a change."}], "members": [{"member": "n = 0", "note": "Its own record lists a doubt.", "r²SCAN+rVV10": 304.0, "PBEsol": 415.0, "LDA": 272.0}, {"member": "n = 1 in 16 formula units, Ti₁₅SiO₃₂", "note": "The field switches it in PBEsol. Its own record lists a doubt.", "r²SCAN+rVV10": 211.0, "PBEsol": 270.0, "LDA": 195.0}, {"member": "n = 1 in 8 formula units, Ti₇SiO₁₆", "r²SCAN+rVV10": 115.0, "PBEsol": 137.0, "LDA": 118.0}], "agreement": {"margin": 8.2, "all methods": {"on_each_member's_sign": {"agree": 3, "disagree": 0}, "on_each_pair's_order": {"agree": 3, "disagree": 0}}, "PBEsol against r²SCAN+rVV10": {"on_each_member's_sign": {"agree": 3, "disagree": 0}, "on_each_pair's_order": {"agree": 3, "disagree": 0}, "mean_difference": 64.0, "mean_absolute_difference_as_percent_of_the_mean_size": 30.5, "mean_absolute_difference_in_changes_between_members_as_percent_of_their_mean_size": 47.1}, "LDA against r²SCAN+rVV10": {"on_each_member's_sign": {"agree": 3, "disagree": 0}, "on_each_pair's_order": {"agree": 3, "disagree": 0}, "mean_difference": -15.0, "mean_absolute_difference_as_percent_of_the_mean_size": 8.1, "mean_absolute_difference_in_changes_between_members_as_percent_of_their_mean_size": 18.5}}}, {"quantity": "the gap, in eV", "methods_and_checks": [{"for": ["n = 0"], "about": "DFT in VASP at 0 K, in small ordered cells, from structures that the learned potential PET-MAD proposed. Each functional has its own relaxations, but for the hybrids and any G₀W₀, which are on the r²SCAN+rVV10 structures. Of the checks against measurements that bear on such cells, HSE06 passed 1 and missed none, as the members' records say."}, {"for": ["n = 1 in 16 formula units, Ti₁₅SiO₃₂", "n = 1 in 8 formula units, Ti₇SiO₁₆"], "about": "DFT in VASP at 0 K, in small ordered cells, from structures that the learned potential PET-MAD proposed. Each functional has its own relaxations, but for the hybrids and any G₀W₀, which are on the r²SCAN+rVV10 structures. Of the checks against measurements that bear on such cells, HSE06 passed 1 and missed none, as the members' records say. A doped cell is one arrangement in one shape of cell, either of which can decide the sign of a change."}], "members": [{"member": "n = 0", "note": "Its own record lists a doubt.", "r²SCAN+rVV10": 2.21, "PBEsol": 1.87, "LDA": 1.84, "HSE06": 3.4, "dielectric-dependent hybrid": 3.0, "G₀W₀": 3.56}, {"member": "n = 1 in 16 formula units, Ti₁₅SiO₃₂", "note": "Its own record lists a doubt.", "r²SCAN+rVV10": 2.15, "PBEsol": 1.79, "LDA": 1.75, "HSE06": 3.32, "dielectric-dependent hybrid": 2.97}, {"member": "n = 1 in 8 formula units, Ti₇SiO₁₆", "r²SCAN+rVV10": 2.22, "PBEsol": 1.86, "LDA": 1.81, "HSE06": 3.43, "dielectric-dependent hybrid": 3.14}], "agreement": {"margin": 0.02, "all methods": {"on_each_member's_sign": {"agree": 3, "disagree": 0}, "on_each_pair's_order": {"agree": 2, "disagree": 1}}, "PBEsol against r²SCAN+rVV10": {"on_each_member's_sign": {"agree": 3, "disagree": 0}, "on_each_pair's_order": {"agree": 2, "disagree": 0, "too_close_to_tell": 1}, "mean_difference": -0.353, "mean_absolute_difference_as_percent_of_the_mean_size": 16.1, "mean_absolute_difference_in_changes_between_members_as_percent_of_their_mean_size": 28.6}, "LDA against r²SCAN+rVV10": {"on_each_member's_sign": {"agree": 3, "disagree": 0}, "on_each_pair's_order": {"agree": 2, "disagree": 0, "too_close_to_tell": 1}, "mean_difference": -0.393, "mean_absolute_difference_as_percent_of_the_mean_size": 17.9, "mean_absolute_difference_in_changes_between_members_as_percent_of_their_mean_size": 57.1}, "HSE06 against r²SCAN+rVV10": {"on_each_member's_sign": {"agree": 3, "disagree": 0}, "on_each_pair's_order": {"agree": 2, "disagree": 0, "too_close_to_tell": 1}, "mean_difference": 1.19, "mean_absolute_difference_as_percent_of_the_mean_size": 54.3, "mean_absolute_difference_in_changes_between_members_as_percent_of_their_mean_size": 57.1}, "dielectric-dependent hybrid against r²SCAN+rVV10": {"on_each_member's_sign": {"agree": 3, "disagree": 0}, "on_each_pair's_order": {"agree": 2, "disagree": 0, "too_close_to_tell": 1}, "mean_difference": 0.843, "mean_absolute_difference_as_percent_of_the_mean_size": 38.4, "mean_absolute_difference_in_changes_between_members_as_percent_of_their_mean_size": 185.7}}}]}